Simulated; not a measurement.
{"material": "amorphous As₂₄Se₇₆", "nominal_atomic_percent": {"As": 24.0, "Se": 76.0}, "how_its_cells_were_made": "A learned potential (a NEP) cooled 6 melts of about 100 atoms (starting temperature 1200 K) at 0.7 K/ps, under 0.3 GPa, and another, PET-MAD, annealed them. VASP, in r²SCAN+rVV10 without spin, then relaxed each glass's atoms and volume at 0 K. The melts were cooled under a load, which was chosen to bring six trial glasses near their measured densities. So fast a quench leaves more disorder than a real glass has, and the composition may really crystallise or unmix.", "cell": "Number 4 of 6. One cell's values scatter about the glass's.", "atoms_in_the_cell": {"As": 24, "Se": 76}, "structure": {"method": "A learned potential's quench, last relaxed in r²SCAN+rVV10 by our DFT code.", "cubic_cell_side_angstrom": 14.495, "positions_angstrom": {"As": [[5.76, 13.74, 14.26], [1.39, 10.82, 3.33], [8.97, 13.19, 1.32], [13.5, 3.44, 0.37], [6.87, 8.87, 8.63], [6.0, 6.76, 13.68], [8.85, 9.16, 12.47], [9.28, 1.0, 13.12], [3.88, 2.3, 13.46], [4.89, 3.39, 5.13], [9.74, 7.62, 1.83], [6.31, 12.13, 6.95], [5.21, 10.02, 14.1], [12.67, 9.61, 5.77], [0.91, 12.79, 12.94], [5.2, 13.86, 9.55], [12.64, 4.46, 7.08], [9.09, 6.0, 9.44], [7.31, 3.53, 13.16], [5.49, 5.54, 8.69], [12.33, 13.95, 12.46], [7.81, 0.6, 6.37], [0.67, 1.95, 3.1], [1.25, 4.51, 12.63]], "Se": [[8.2, 2.14, 0.46], [5.82, 1.94, 12.08], [6.9, 6.13, 3.47], [4.85, 3.72, 0.68], [1.89, 0.04, 3.88], [5.77, 1.6, 3.66], [1.79, 4.9, 8.89], [10.35, 10.08, 14.13], [7.61, 11.4, 2.12], [11.47, 1.08, 14.07], [3.93, 5.77, 14.43], [13.07, 11.53, 7.17], [1.12, 6.77, 11.75], [11.49, 8.11, 7.26], [6.8, 4.85, 5.41], [4.8, 12.31, 12.43], [6.5, 8.39, 0.89], [13.58, 7.08, 1.63], [4.88, 8.42, 12.31], [10.18, 0.82, 6.72], [2.06, 11.57, 1.12], [12.21, 1.57, 9.54], [9.14, 2.93, 11.67], [9.46, 3.87, 8.32], [14.07, 8.69, 14.45], [0.23, 12.83, 3.91], [13.83, 0.42, 8.14], [3.47, 13.92, 11.26], [3.78, 0.37, 0.43], [7.88, 12.53, 8.82], [13.29, 12.4, 14.04], [13.55, 7.58, 12.45], [1.28, 9.39, 8.45], [4.39, 7.77, 5.32], [0.88, 11.19, 6.98], [11.09, 12.62, 2.35], [10.49, 8.85, 10.74], [10.53, 12.43, 4.61], [4.44, 9.32, 3.54], [9.12, 6.78, 12.96], [11.54, 2.36, 3.14], [10.52, 0.12, 8.98], [1.41, 1.28, 8.59], [8.13, 7.13, 7.54], [5.48, 12.42, 1.82], [3.76, 4.53, 10.11], [4.39, 11.9, 8.4], [4.68, 7.8, 8.8], [9.71, 11.16, 8.07], [2.68, 6.2, 4.98], [11.82, 4.83, 3.57], [8.04, 1.71, 4.21], [1.75, 3.23, 7.25], [6.75, 2.19, 7.92], [10.38, 10.11, 5.01], [13.14, 1.44, 4.46], [2.15, 10.2, 10.46], [0.22, 10.87, 11.68], [11.88, 8.17, 2.89], [2.87, 9.64, 0.02], [3.58, 4.6, 3.5], [10.96, 6.8, 14.42], [9.58, 12.27, 13.63], [13.68, 4.94, 4.92], [0.09, 1.27, 0.89], [13.48, 3.69, 12.47], [6.75, 9.85, 6.43], [3.42, 11.19, 4.55], [8.81, 5.39, 2.24], [13.0, 6.6, 8.22], [7.01, 5.54, 10.6], [1.02, 4.84, 0.51], [0.02, 0.32, 11.93], [10.89, 11.06, 10.09], [4.69, 1.0, 7.85], [10.38, 4.61, 6.25]]}}, "density": {"method": "The volume that VASP's r²SCAN+rVV10 gave after the learned potential's quench.", "known_error": "It was about 4% under the measured density in 32 chalcogenide glasses and films.", "g_per_cm3": 4.25}, "thermal_conductivity": {"method": "Calculated by the harmonic theory of Allen and Feldman, in r²SCAN+rVV10 without spin, by our plane-wave PAW DFT code. That relaxed the cell's atoms again at its volume, to 0.003 eV/Å, and found its force constants by perturbation theory, at 300 eV and Γ. They were interpolated to 4×4×4 wavevectors, with the long-ranged forces of the Born charges. A mode's diffusivity sums its couplings to the others by the heat flux, and we gave that sum's delta function a Gaussian's standard deviation of 0.36 meV, which is four spacings of the lower half of the modes. The modes have Bose–Einstein statistics, and the structure is frozen at every temperature. Anharmonicity, the long free paths of sound waves, any electrons' heat and a film's interfaces are left out.", "known_error": "It usually reads low, and it failed its check on changes. For about 35 chalcogenide glasses and films at room temperature, it gave a median of about 0.75 of the measured value, and 0.6 to 1.15 for eight in ten. Most bulk selenides read about 0.7, as did Ge₂Sb₂Te₅, the best-measured film, while one laboratory's films and two Te-rich glasses mostly read high. It followed the changes among bulk Ge–Ga–Se glasses, but among like tellurides it did worse than assuming none. Other temperatures are unchecked, and many such glasses soften or crystallise below 600 K.", "cautions": ["Some of these results are doubtful; see the notes after them."], "at_300_k_w_per_m_k": 0.137, "along_x_y_and_z_at_300_k_w_per_m_k": [0.138, 0.149, 0.125], "by_temperature_w_per_m_k": {"100 K": 0.125, "150 K": 0.132, "200 K": 0.135, "250 K": 0.136, "300 K": 0.137, "400 K": 0.138, "500 K": 0.139, "600 K": 0.139}, "notes_on_the_results": {"cautions": ["In this cell, some interpolated modes away from Γ are imaginary, and are left out."]}}, "dielectric_response": {"method": "Perturbation theory in r²SCAN+rVV10 by our DFT code, on one shifted k-point, with the ions' part from the harmonic modes at Γ. One soft mode can dominate that part in a cell.", "known_error": "These weren't checked against measurements, and defect levels in a quenched cell's gap can inflate them. In 99 chalcogenide cells the electronic constant was a median 6% above that of a method in VASP, and the static one 9%.", "electronic_dielectric_constant": 7.43, "static_dielectric_constant": 10.2, "mean_born_charges_e": {"As": 1.56, "Se": -0.49}}, "run_times": ["r²SCAN+rVV10 relaxation, perturbation theory with a field and Allen–Feldman sums in our DFT code (100 atoms): 1,026 s on 16 vCPUs (AMD EPYC)."]}